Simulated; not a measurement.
{"formula": "Y5Ag2Sb", "space_group": "I4/mcm", "property": "Mössbauer parameters", "of": {"nucleus": "121Sb"}, "method": {"name": "r²SCAN", "program": "dft", "known_error": "In our tests its isomer shifts missed 16 measured ones by 0.5 mm/s on average, and its quadrupole couplings missed 83 measured ones of various elements, three of them Sb's, by 10% in the median."}, "notes": ["The parameters are for atoms at rest. Velocities are for the γ ray of 37.13 keV. The coupling is eQVzz, for the ground level's tabulated quadrupole moment Q of −543 mb (Stone, IAEA, INDC(NDS)-0833, 2021).", "The isomer shift is against InSb, from the density at the nucleus by a straight line that is fitted to the measured shifts of 16 sites. In our tests that line put InSb itself at +0.47 mm/s, and not at zero. How well it ranks similar crystals hasn't been tested.", "Spin–orbit coupling is left out, which can move the gradients at and beside Sb. In our tests it moved some heavy elements' by next to nothing, and Bi's in Bi₂Se₃ by over half."], "structure": {"cell": {"a": 8.094, "c": 13.136}, "sites": [["Y", "4c", 0, 0, 0], ["Y", "16l", 0.1554, 0.6554, 0.1466], ["Ag", "8h", 0.3663, 0.8663, 0], ["Sb", "4a", 0, 0, 0.25]], "relaxed_in": "r²SCAN", "starting_structure": "a calculated one from the Alexandria database"}, "values": {"sites": {"Sb": {"isomer_shift_mm_per_s": 1.7, "quadrupole_coupling_mm_per_s": 1.67, "Vzz_1e21_V_per_m2": -3.81, "asymmetry": 0, "Vzz_axis": "along c (towards a neighbouring Y)"}}}, "ground_state": {"method": "r²SCAN", "program": "dft", "energy_above_hull_meV_per_atom": 17, "magnetic_order": "none"}, "notes_on_the_results": {"notes": ["By Löwdin's projections, Sb's valence shell holds 1.53 s and 3.95 p electrons, of which the p orbital along the axis of Vzz holds 1.33 electrons, and the two across it 1.31 each on average. These counts move charge from anions to cations, so they compare only between sites with like neighbours, and to about 0.03 electron. In our tests an imbalance of under 0.2 electron followed the gradient poorly. In a few test crystals an s electron was worth about −19 mm/s of shift, and a p electron +1."]}, "run_times": {"this_property": ["r²SCAN single point with electric field gradients (16 atoms, 432 k-points): 20 s on 16 vCPUs (Intel Xeon).", "r²SCAN single point with electric field gradients (16 atoms, 200 k-points): 40 s on 4 vCPUs (Intel Xeon).", "r²SCAN single point (16 atoms, 200 k-points): 51 s on 4 vCPUs (Intel Xeon).", "Together these used 11 vCPU-minutes."]}}